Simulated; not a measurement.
{"formula": "Sr2Pb2ErCu3O8", "space_group": "P4/mmm", "property": "magnetic ordering temperature, exchange couplings and magnons", "method": {"name": "r²SCAN linear response, with a classical Monte Carlo", "program": "Our DFT code and UppASD 6.0.2"}, "notes": ["The spins are turned slightly, with all the electrons free to relax, and the energy is mapped on E = −Σ J e·e over pairs of unit vectors, so a positive J favours parallel spins.", "The magnons are from linear spin-wave theory without anisotropy.", "The response leaves out the U with which the crystal was relaxed.", "The Curie–Weiss temperature is much rougher than an ordering temperature, and can have the wrong sign where couplings compete.", "A coupling's neighbours are the number of such pairs that an atom of its first site has, on average.", "With the same couplings, quantum spins S would have mean-field and Curie–Weiss temperatures (S + 1)/S times as large as these classical ones.", "An element's sites are numbered as they come in the structure.", "The values leave out spin–orbit coupling.", "The remaining notes are on the crystal's structure and ground state.", "Er is calculated as trivalent, with its 4f electrons held in the core, so their moment and levels are left out. Its PAW file is pslibrary's, regenerated with an added f projector that was set by agreement with VASP.", "VASP's runs for spin–orbit coupling didn't start from the ground state's filling of the orbitals, and with a U they may have ended in others.", "In our tests on ten oxides and oxychlorides of divalent Cu, the gap in r²SCAN with a U missed measured ones by 0.4 eV on average, and was from 1.0 too narrow to 0.4 too wide.", "The ground state's values with spin–orbit coupling are our DFT code's without it, plus the changes that VASP finds in r²SCAN+U, since our DFT code can't add it with our PAW files that hold 4f electrons in the core.", "r²SCAN+U can choose the wrong magnetic order, or give one to a crystal that really has none.", "Where Cu is beyond divalent, the gap and the moments can be false: r²SCAN with a U gave both to LaCuO₃, whose films are paramagnetic metals (Wang et al., arXiv:2504.07369, 2025)."], "caution": "Some of these results are doubtful; see the notes after them.", "values": {"neel_temperature_without_4f_moments_K": 246, "mean_field_temperature_without_4f_moments_K": 414, "curie_weiss_temperature_without_4f_moments_K": -341, "model_keeps_the_order": true, "magnon_bandwidth_meV": 453, "fastest_magnon_speed_km_per_s": 140, "slowest_magnon_speed_km_per_s": 3.8, "mean_spins_with_what_they_induce_μB": {"Cu2": 0.64}, "chief_couplings": [{"pair": "Cu2–Cu2", "distance_Å": 3.25, "neighbours": 1, "spins": "opposed", "J_meV": -2.9}, {"pair": "Cu2–Cu2", "distance_Å": 3.8, "neighbours": 4, "spins": "opposed", "J_meV": -20.9}, {"pair": "Cu2–Cu2", "distance_Å": 5.0, "neighbours": 4, "spins": "parallel", "J_meV": 0.6}, {"pair": "Cu2–Cu2", "distance_Å": 5.37, "neighbours": 4, "spins": "parallel", "J_meV": 5.7}, {"pair": "Cu2–Cu2", "distance_Å": 7.59, "neighbours": 4, "spins": "parallel", "J_meV": -4.7}, {"pair": "Cu2–Cu2", "distance_Å": 8.49, "neighbours": 8, "spins": "opposed", "J_meV": -1.3}, {"pair": "Cu2–Cu2", "distance_Å": 10.74, "neighbours": 4, "spins": "parallel", "J_meV": 1.6}]}, "structure": {"cell": {"a": 3.796, "c": 15.784}, "sites": [["Sr", "2g", 0, 0, 0.2187], ["Pb", "2h", 0.5, 0.5, 0.3858], ["Er", "1a", 0, 0, 0], ["Cu", "1b", 0, 0, 0.5], ["Cu", "2h", 0.5, 0.5, 0.1028], ["O", "2g", 0, 0, 0.3819], ["O", "2h", 0.5, 0.5, 0.2497], ["O", "4i", 0, 0.5, 0.0897]], "relaxed_in": "r²SCAN+U (U = 3 eV on Cu)", "starting_structure": "a calculated one from the Materials Project"}, "ground_state": {"method": "r²SCAN+U", "program": "our DFT code", "energy_above_hull_meV_per_atom": 18, "magnetic_order_without_4f_moments": "antiferromagnetic"}, "notes_on_the_results": {"notes": ["In this calculation it is an insulator. The 4f spins of Er are left out, since those electrons are held in the core. So these results are for the other spins alone. In the real crystal the 4f spins couple to those, which can change the order, its temperature and its magnons, most where the other spins' own couplings are weak.", "All of one atom's couplings add up to: Cu2 +107 meV. In such a sum each counts as positive where it favours this order. The model fades them out between 7 and 14 Å, and each sum is of the faded ones, though the chief couplings are given whole. In the model, parallel spins lie 98 meV per spin above this order, with the structure held.", "In the model this order is stable against every small turn, so no spiral, canting or other order lies lower.", "In one direction its order has next to no stiffness, since its layers or chains are hardly coupled or since couplings cancel, and a lone layer or chain of such spins never quite orders. So the Monte Carlo's figure is only an estimate: the temperature at which the order spreads across the finite sample that was simulated, or across one of its layers. Whether and where the real crystal orders would depend on its anisotropy and on quantum fluctuations, which are left out.", "The response is on a k-mesh of 72 points, with a smearing of 0.05 eV.", "On Cu, r²SCAN's magnons are probably too high, as Sr₂CuO₂Cl₂'s are by nearly half."]}, "run_times": {"this_property": ["Our DFT code, r²SCAN single point (32 atoms, 32 k-points, spin-polarised, light settings): 69 s on 4 vCPUs (AMD EPYC).", "Our DFT code, r²SCAN single point with exchange couplings (32 atoms, 72 k-points, spin-polarised): 2.3 min on 16 vCPUs (Intel Xeon).", "UppASD, classical Heisenberg Monte Carlo temperature scan with the model's ground state and spin waves (4 spins and 180 couplings per cell, supercells of some thousands of spins): 3.6 min on 2 vCPUs (AMD EPYC).", "Together these used 49 vCPU-minutes."]}}